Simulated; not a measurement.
{"property": "energy of a planar fault", "host": "Zr", "host_structure": "hcp", "fault": "I3 (T2) stacking fault on (0 0 0 1)", "series": ["The I3 (T2) stacking fault on (0 0 0 1) in hcp crystals", "Planar faults in hcp Zr"], "definition": "The energy is the excess over the perfect crystal, for each unit of the fault's area.", "method": "r²SCAN, with plane waves and PAW, in a periodic cell of 10 atoms with no vacuum, and one fault in its 26 Å. The stacking defines the structure, so none was searched for. The atoms and the cell relaxed along the normal, keeping the threefold symmetry. The plane waves faded out smoothly about a cutoff of 300 eV, with Gaussian smearing of 0.2 eV, and energies are taken to zero width. It was relaxed on 19×19×3 k-points, and its energy is on 34×34×5. The DFT code's search for lower electronic states ran on each final structure, and included magnetic ones. PBEsol, RPBE and LDA repeated it as single points on r²SCAN's structures, at 300, 300 and 300 eV. The structures were scaled by 0.986 for PBEsol, 1.007 for RPBE and 0.976 for LDA, which brings the pure host to that functional's own volume. There is no spin–orbit coupling, and no vibration or temperature. Neighbours are listed out to 3.89 Å, or to 1.22 times the nearest one's distance if that is more.", "known_errors": "Against measured intrinsic faults in eight fcc metals, three of them from compilations, the median error was 7% (11 mJ/m²) in r²SCAN, 9% in PBEsol and 21% in RPBE. Other stackings weren't checked, nor any hcp metal but Co. Cells half as long again moved 14 faults' energies by 1.2 mJ/m² (0.5%) on average, and at most by 9 (2.5%). A metal's expansion is an estimate, corrected by the finer mesh's stress and a guessed stiffness, and can differ by 0.05 Å from its relaxed structure's.", "fault_energy_mJ_per_m2": {"r2SCAN": 376, "PBEsol": 334, "RPBE": 323, "LDA": 325}, "agreement": "The methods agree on the sign. They span 53, or 16% of their mean size.", "at_the_fault_r2SCAN": {"energy_for_each_cell_of_the_plane_meV": 214.2, "area_of_that_cell_ang2": 9.12, "on_the_coarser_mesh_mJ_per_m2": 376, "expansion_along_the_normal_ang": 0.06, "before_relaxing_mJ_per_m2": 382, "layers_by_cubic_or_hexagonal_stacking": "hhhhchchhh", "nearest_inequivalent_atoms": [{"element": "Zr", "height_ang": -5.17, "stacking": "hexagonal", "neighbours_ang": "3 Zr at 3.180, 3 Zr at 3.203, 6 Zr at 3.245"}, {"element": "Zr", "height_ang": -2.6, "stacking": "cubic", "neighbours_ang": "3 Zr at 3.180, 3 Zr at 3.207, 6 Zr at 3.245"}, {"element": "Zr", "height_ang": 0.0, "stacking": "hexagonal", "neighbours_ang": "6 Zr at 3.207, 6 Zr at 3.245"}]}, "perfect_crystal_r2SCAN": {"space_group": "P6_3/mmc (194)", "unstrained_cell_to_which_the_indices_refer": {"a_ang": 3.245, "b_ang": 3.245, "c_ang": 5.155, "alpha": 90.0, "beta": 90.0, "gamma": 120.0}, "bulk_modulus_at_fixed_shape_and_sites_GPa": 95, "atoms": [{"element": "Zr", "neighbours_ang": "6 Zr at 3.186, 6 Zr at 3.245"}]}, "structure_r2SCAN": {"space_group": "P-6m2 (187)", "cell_ang": [[3.245, 0.0, 0.0], [1.622, 2.81, 0.0], [0.0, 0.0, 25.838]], "atoms_ang": ["Zr 0.000 0.000 -0.028", "Zr 3.245 1.873 2.553", "Zr 0.000 0.000 5.120", "Zr 3.245 1.873 7.719", "Zr 0.000 0.000 10.288", "Zr 1.622 0.937 12.891", "Zr 0.000 0.000 15.494", "Zr 3.245 1.873 18.064", "Zr 0.000 0.000 20.662", "Zr 3.245 1.873 23.229"]}, "run_times": ["r²SCAN relaxation of the perfect crystal, in the DFT code (2 atoms): 15 s on 8 vCPUs (AMD EPYC).", "r²SCAN relaxation of a fault, with single points of it and of the perfect crystal, in the DFT code (10 atoms): 99 s on 16 vCPUs (AMD EPYC).", "PBEsol search for the perfect crystal's volume, in the DFT code (2 atoms): 27 s on 8 vCPUs (Intel Xeon).", "PBEsol single points on r²SCAN's structures, in the DFT code (10 atoms): 72 s on 16 vCPUs (Intel Xeon 6975P-C).", "RPBE search for the perfect crystal's volume, in the DFT code (2 atoms): 25 s on 8 vCPUs (Intel Xeon).", "RPBE single points on r²SCAN's structures, in the DFT code (10 atoms): 105 s on 16 vCPUs (AMD EPYC 9755).", "LDA search for the perfect crystal's volume, in the DFT code (2 atoms): 25 s on 8 vCPUs (Intel Xeon).", "LDA single points on r²SCAN's structures, in the DFT code (10 atoms): 85 s on 16 vCPUs (Intel Xeon 6975P-C)."]}